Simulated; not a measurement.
{"formula": "PdSb2", "space_group": "Pa-3", "property": "surface energy and work function", "of": {"face": "(1 1 1)", "terminations": ["Sb, with 4 Pd at 0.46 Å beneath it as cut", "3 Sb, with 3 Sb at 0.95 Å beneath it as cut"]}, "method": {"name": "r²SCAN on a slab", "program": "dft", "known_error": "In our r²SCAN tests, work functions were 0.2 eV too low on average and up to 0.7 (37 faces of 16 crystals), and five elements' mean surface energies within 21% of measurement; compounds' are untested."}, "notes": ["The surface stress is rough: in our test on one face of a metal, it went from 0.8 to 1.9 N/m with the mesh and the thickness.", "The cut breaks 12.2 Pd–Sb (2.70 Å) and 1.4 Sb–Sb (2.85 Å) bonds per nm², for the two new faces together.", "The slab's two sides differ, so its energy and stress are their means, and any pair of numbers is in the order of the terminations.", "The slab is bare and stoichiometric. A learned potential (PET-OMat) chose its cut and starting positions, from which r²SCAN relaxed it, with its middle held. A reconstruction may have been missed, and no other thickness was tried.", "The values leave out spin–orbit coupling."], "values": {"mean_surface_energy_J_per_m2": 0.86, "work_function_eV": [4.52, 4.59], "mean_tensile_surface_stress_averaged_over_directions_N_per_m": 0.7, "outer_atoms_move_out_from_slab_middle_A": [{"Sb": -0.03}, {"Sb": -0.06}]}, "structure": {"cell": {"a": 6.525}, "sites": [["Pd", "4a", 0, 0, 0], ["Sb", "8c", 0.3741, 0.3741, 0.3741]], "relaxed_in": "r²SCAN", "starting_structure": "a measured one from the Crystallography Open Database", "slab": {"atoms": 36, "thickness_A": 11.3, "surface_cell": {"a": 9.23, "b": 9.23, "gamma": 60.0}}}, "ground_state": {"method": "r²SCAN", "program": "dft", "energy_above_hull_meV_per_atom": 0, "magnetic_order": "none"}, "notes_on_the_results": {"notes": ["Another cut of this face gives 0.85 J/m², as the mean of its two sides.", "Another cut of this face gives 0.92 J/m²."]}, "run_times": {"this_property": ["The learned potential PET-OMat, first guess at the structure, which DFT may not use (12 atoms): 8 s on 4 vCPUs (AMD EPYC).", "The learned potential PET-OMat, screening and relaxations of candidate slabs, 3 runs (at most 112 atoms): from 65 s (1 face) to 8.7 min (8 faces) on 16 vCPUs, summing to 11 min.", "r²SCAN relaxation in a fixed cell, 6 runs (cell with vacuum): from 31 s (36 atoms, 16 k-points, 6 steps) to 12 min (72 atoms, 12 k-points, 9 steps) on 16 vCPUs (AMD EPYC), summing to 18 min.", "r²SCAN single point, 9 runs: from 26 s (36 atoms, 36 k-points, cell with vacuum) to 4.3 min (72 atoms, 24 k-points, cell with vacuum) on 16 vCPUs (AMD EPYC), summing to 13 min.", "r²SCAN single point (12 atoms, 648 k-points): 62 s on 4 vCPUs (AMD EPYC).", "Together these used 11 vCPU-hours.", "These runs were for 6 cuts of its faces together."]}}